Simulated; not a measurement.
{"material": "Sm on Cd₂SeTe(110)", "family": "semiconductors under one contact", "design": {"semiconductor": "Cd2SeTe", "face": "(110)", "contact": "Sm"}, "method": "Our DFT code. The contact is strained by up to 7% to fit the semiconductor's face, in up to eight orientations. For each, the learned potential PET-MAD searches where the two crystals end and how their outer atoms lie. Cells are ranked by its interface energy plus its energy for straining 1 nm of the contact. The lowest four, of those within 0.4 J/m² of the lowest, are relaxed in r²SCAN with PAW at 480 eV. Each alternates semiconductor and contact, with no vacuum and two interfaces, which are searched separately. Unless the face is polar, its barrier is the mean of the two. The electrostatic potential in the semiconductor's middle places the bulk's HSE06 band edges against r²SCAN's Fermi level, and the result is the mean over the cells. A cell's k-mesh is shifted to leave out the zone's centre and its other high-symmetry points, so that r²SCAN's narrow gap holds the Fermi level back less. VASP supplied the edges' small steps from the k-mesh to the true extrema, and the valence edge's rise by spin–orbit coupling.", "check_against_measurements": {"summary": "The calculated electron barriers were compared with 84 published values, for cleanly laid metals and a few silicides on 16 semiconductors, and their difference between two semiconductors under one contact was 0.42 eV off (root mean square), or 0.38 eV without two partly finished cases. Diamond, SiC, GaN and ZnO were then set aside, as their barriers had been 0.6 to 1.2 eV off in separate checks of changing the contact, and on the other eleven it was 0.30 eV off, against 0.58 eV for predicting none, with barriers that were 0.16 eV too low on average, and nearly 0.4 eV on ZnS, ZnTe and CdTe. The difference between two contacts on one III–V crystal was worse than predicting none, and so was that between two nitrides or other such compounds on Si or Ge. On Ge, counting a later comparison, six of the seven contacts that were calculated under 0.35 eV measure 0.49 to 0.60. The ordered alloys, InAs, GaSb, AlSb, AlP, BP, BAs, BeTe, CdSe, the polar faces of CdS, compound contacts on any of these but Si and Ge, hole barriers, interface energies and the effect of changing the face are unchecked.", "properties": {"electron barrier": {"bar": "missed, with an error in a change of 0.42 eV, against a bar of 0.40 and 1.50 for predicting no change, once two partly finished cases are counted", "least_change_taken_as_resolved": "0.45 eV"}}, "failed": {"a barrier's change between two contacts on one III–V crystal": "an error in a change of 0.22 eV, against a bar of 0.40 and 0.17 for predicting no change", "a barrier's change between two nitrides or other such compounds on Si or Ge": "an error in a change of 0.36 eV, against a bar of 0.40 and 0.26 for predicting no change"}}, "known_limit": "Where our DFT code holds a lanthanide's 4f shell in the core, it uses pslibrary's PAW files with an added f projector. That projector was set by agreement with VASP, so a repeat in VASP isn't wholly independent.", "no_result": "1 of its 1 searches gave no sound cell, as atoms overlapped or sank too deep into the semiconductor, or their runs were lost.", "run_times": ["structure search with the learned potential PET-MAD (157 atoms): 1,090 s on 16 vCPUs (AMD EPYC)."]}